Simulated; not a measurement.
{"formula": "Sr7Bi3N2", "space_group": "Cmmm", "property": "Bader charges", "method": {"name": "r²SCAN+rVV10, with Bader's analysis of the density", "program": "our DFT code", "known_error": "In our tests on over 100 crystals, our DFT code's and VASP's mean charges of an element differed by 0.01 e in the median, and by about 0.3 e at most, in perchlorates, where our DFT code's match a calculation with all the electrons."}, "notes": ["Sites are numbered by element in the order of the structure's list, and are given only where an element's atoms differ by 0.05 e or more.", "A Bader charge is not an oxidation state: in a salt it's usually smaller, and in an alloy it also counts how the atoms share the space.", "Our own script averages the atoms' charges, and gives any maximum of the density on a bond between two like atoms of a non-metal or metalloid to those atoms.", "Electrons between the atoms, as in an electride, count as an atom's unless the density has a maximum there.", "The values leave out spin–orbit coupling."], "structure": {"cell": {"a": 5.23, "b": 26.62, "c": 5.092}, "sites": [["Sr", "2a", 0, 0, 0], ["Sr", "4i", 0, 0.1958, 0], ["Sr", "4i", 0, 0.4014, 0], ["Sr", "4j", 0, 0.0974, 0.5], ["Bi", "2c", 0.5, 0, 0.5], ["Bi", "4j", 0, 0.3113, 0.5], ["N", "4i", 0, 0.0992, 0]], "relaxed_in": "r²SCAN+rVV10", "starting_structure": "a calculated one from the Alexandria database"}, "values": {"mean_charges_e": {"Sr": 1.35, "Bi": -1.83, "N": -1.98}, "charges_of_unlike_sites_e": {"Bi1": -1.98, "Bi2": -1.75}, "mean_basin_volumes_Å3": {"Sr": 20.7, "Bi": 56.3, "N": 20.4}}, "ground_state": {"method": "r²SCAN+rVV10", "program": "our DFT code", "energy_above_hull_meV_per_atom": 67, "magnetic_order": "none"}, "notes_on_the_results": {"notes": ["The remaining notes are on the crystal's structure and ground state.", "Spin–orbit coupling takes the ground state's density of states at the Fermi level from 0.50 to 0.40 per eV per atom."]}, "run_times": {"this_property": ["Our DFT code, r²SCAN+rVV10 single point with Bader charges (12 atoms, 240 k-points): 17 s on 16 vCPUs (AMD EPYC)."]}}